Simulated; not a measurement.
{"formula": "Tl2CeSb2S6", "space_group": "C2/m", "property": "Mössbauer parameters", "of": {"nucleus": "121Sb"}, "method": {"name": "r²SCAN+rVV10", "program": "dft", "known_error": "In our tests its isomer shifts missed 16 measured ones by 0.5 mm/s on average, and its quadrupole couplings missed 83 measured ones of various elements, three of them Sb's, by 10% in the median."}, "notes": ["The parameters are for atoms at rest. Velocities are for the γ ray of 37.13 keV. The coupling is eQVzz, for the ground level's tabulated quadrupole moment Q of −543 mb (Stone, IAEA, INDC(NDS)-0833, 2021).", "The isomer shift is against InSb, from the density at the nucleus by a straight line that is fitted to the measured shifts of 16 sites. In our tests that line put InSb itself at +0.47 mm/s, and not at zero. How well it ranks similar crystals hasn't been tested.", "Spin–orbit coupling is left out, which can move the gradients at and beside Tl, Ce and Sb. In our tests it moved some heavy elements' by next to nothing, and Bi's in Bi₂Se₃ by over half.", "The remaining notes are on the crystal's structure and ground state.", "r²SCAN leaves the 4f electron of trivalent Ce at the Fermi level, which can make an insulator a metal. A partly filled 4f shell has several states in r²SCAN, and a calculation can end in one that is up to 0.1 eV per atom above the lowest.", "Without spin–orbit coupling, a narrow gap in r²SCAN+rVV10 of a compound of Sb, Te, Hg or Tl can be too wide as well as too narrow."], "caution": "The crystal's structure or ground state is in some doubt; see the notes after the results.", "values": {"sites": {"Sb": {"isomer_shift_mm_per_s": -8.36, "quadrupole_coupling_mm_per_s": 0.71, "Vzz_1e21_V_per_m2": -1.61, "asymmetry": 0.39, "Vzz_axis": "at 52° to its shortest bond (to S)"}}}, "structure": {"cell": {"a": 6.916, "b": 12.09, "c": 7.708, "beta": 107.96}, "sites": [["Tl", "4g", 0, 0.1671, 0], ["Ce", "2c", 0, 0, 0.5], ["Sb", "4h", 0, 0.3322, 0.5], ["S", "4i", 0.2622, 0, 0.2975], ["S", "8j", 0.2324, 0.167, 0.6994]], "relaxed_in": "r²SCAN+rVV10", "starting_structure": "a calculated one from the Alexandria database"}, "ground_state": {"method": "r²SCAN+rVV10", "program": "dft", "energy_above_hull_meV_per_atom": 68, "magnetic_order": "none"}, "notes_on_the_results": {"notes": ["By Löwdin's projections, Sb's valence shell holds 1.92 s and 2.23 p electrons, of which the p orbital along the axis of Vzz holds 0.75 electrons, and the two across it 0.74 each on average. These counts move charge from anions to cations, so they compare only between sites with like neighbours, and to about 0.03 electron. In our tests an imbalance of under 0.2 electron followed the gradient poorly. In a few test crystals an s electron was worth about −19 mm/s of shift, and a p electron +1.", "The remaining notes are on the crystal's structure and ground state.", "Its Ce comes out tetravalent, with no moment, which is doubtful in a compound without N, O, F or Cl: in our tests Ce was trivalent in all 30 such compounds that had a gap and a measured structure, though most of their formulas ask for that. So the real crystal, if it exists, may have moments on Ce, and then a narrower gap or none, whatever the method's usual error."]}, "run_times": {"this_property": ["r²SCAN+rVV10 single point with electric field gradients (11 atoms, 135 k-points): 10 s on 16 vCPUs (AMD EPYC).", "r²SCAN+rVV10 single point (11 atoms, 135 k-points): 14 s on 16 vCPUs (AMD EPYC).", "Together these used 6.4 vCPU-minutes."]}}